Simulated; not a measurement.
{"formula": "C6H22B10Ge2", "space_group": "P2/c", "property": "refractive index and optical absorption", "method": {"name": "r²SCAN+rVV10 by independent particles, moved to HSE06's gap, without excitons, local fields, phonons or spin–orbit coupling", "program": "dft", "known_error": "In our tests on three crystals of molecules or rare-gas atoms the refractive index was 6 to 9% too high, partly because their relaxed cells are denser than the measured ones."}, "notes": ["The onsets rest on HSE06's gap, which is too narrow in such crystals, and leave out excitons, which lower a real edge and so take back much of that error, or reverse it. In our two tests, that gap lay 0.3 and 0.4 eV above the measured edge of absorption.", "Coordinates of k are in the reciprocal axes of the conventional cell.", "The remaining notes are on the crystal's structure and ground state.", "In a crystal of molecules, the gap in r²SCAN+rVV10 was typically 35 to 45% narrower than by G₀W₀ in our tests."], "values": {"refractive_index_at_long_wavelengths": 1.79, "electronic_permittivity": 3.2, "refractive_index_at_589_nm": 1.82, "refractive_index_at_589_nm_by_polarisation": {"nearly perpendicular to the bc plane": 1.81, "along b": 1.82, "at 7° from c": 1.83}, "birefringence_at_long_wavelengths": 0.02, "birefringence_at_589_nm": 0.023, "abbe_number": 40, "onset_of_direct_absorption_at_1_per_μm_eV": 5.89, "onset_above_band_gap_eV": 0.04, "onset_of_direct_absorption_at_10_per_μm_eV": 5.98, "direct_absorption_at_589_nm_per_μm": 0, "efficiency_of_an_ideal_solar_cell_0.5_μm_thick_by_direct_absorption_percent": 0.0}, "structure": {"cell": {"a": 6.667, "b": 8.567, "c": 13.669, "beta": 112.08}, "sites": [["Ge", "4g", 0.0122, 0.222, 0.3413], ["B", "4g", 0.0084, 0.2249, 0.8164], ["B", "4g", 0.1292, 0.3921, 0.6645], ["B", "4g", 0.1566, 0.3923, 0.8801], ["B", "4g", 0.2287, 0.5051, 0.2857], ["B", "4g", 0.2334, 0.2889, 0.7866], ["C", "4g", 0.0079, 0.4547, 0.3131], ["C", "4g", 0.2423, 0.1635, 0.13], ["C", "4g", 0.2846, 0.1659, 0.4532], ["H", "4g", 0.0144, 0.1079, 0.8642], ["H", "4g", 0.2186, 0.409, 0.6048], ["H", "4g", 0.1975, 0.1452, 0.0455], ["H", "4g", 0.3115, 0.0562, 0.172], ["H", "4g", 0.2655, 0.4098, 0.9707], ["H", "4g", 0.3503, 0.0611, 0.4311], ["H", "4g", 0.2577, 0.1437, 0.5258], ["H", "4g", 0.3631, 0.2558, 0.1562], ["H", "4g", 0.3758, 0.4168, 0.3091], ["H", "4g", 0.3994, 0.2194, 0.8128], ["H", "4g", 0.4012, 0.2606, 0.4668]], "relaxed_in": "r²SCAN+rVV10", "starting_structure": "a measured one from the Crystallography Open Database"}, "ground_state": {"method": "r²SCAN+rVV10", "program": "dft", "energy_above_hull_meV_per_atom": 78, "magnetic_order": "none"}, "notes_on_the_results": {"notes": ["Every transition is moved up by 0.74 eV, which makes the least direct gap 5.87 eV, as in HSE06. The band gap in HSE06 is 5.85 eV, and without phonons nothing is absorbed between the two.", "The transition across r²SCAN+rVV10's least direct gap, at a point near k = (0.47, 0.5, −0.67), is weak: its Kane energy 2|p|²/m is 0.43 eV, as a mean over polarisations. The first transition at that point whose mean Kane energy is 1 eV or more lies 0.09 eV higher.", "Some polarisation reaches 1 per μm at 5.87 eV, and at 6.24 eV all of them do, a spread of 0.37 eV. The first polarisation lies at 4° from c and the last nearly perpendicular to the bc plane, 89° apart.", "Up to 13 eV, the mean ε₂, smoothed by 0.1 eV, has peaks of 1.4 at 6.2 eV, 4.7 at 8.0 eV, 5.8 at 9.1 eV and 5.7 at 9.8 eV.", "The remaining notes are on the crystal's structure and ground state.", "Its volume ends 9% smaller than in the measured structure from which it began. The calculation leaves out thermal and zero-point expansion."]}, "run_times": {"this_property": ["HSE06 single point with band energies (80 atoms, 12 k-points, bands at 9 k-points): 45 s on 32 vCPUs (Intel Xeon).", "r²SCAN+rVV10 single point with independent-particle optics (80 atoms, 30 k-points, 287 bands, k·p interpolation between the k-points): 38 s on 16 vCPUs (AMD EPYC).", "r²SCAN+rVV10 single point with independent-particle optics (80 atoms, 30 k-points, 1 k-point for the optics, 125 empty bands): 24 s on 16 vCPUs (Intel Xeon).", "Together these used 41 vCPU-minutes."]}}